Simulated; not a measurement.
{"formula": "CaCePt2As2", "space_group": "P-3m1", "property": "plasma frequency and Fermi velocity", "method": {"name": "r²SCAN", "program": "The DFT code and BoltzTraP2 26.3.1", "known_error": "In our tests on 28 metals, its plasma frequencies missed the measured ones by 13% in the median and were mostly too high, most of all in the magnets Fe and FeSn, at 1.7 and 2.6 times the measured."}, "notes": ["BoltzTraP2 interpolated the bands from 1344 irreducible k-points. The sums over the Fermi surface are at 300 K, without spin–orbit coupling. The plasma frequency is Drude's, unscreened. All electrons are taken to have one mean free path λ, which isn't calculated. Correlations that make electrons heavier are left out.", "These are the figures of the magnetic order that is given, and can change much with that order.", "Where Ce's 4f states lie at the Fermi level, their correlation can make the real velocity and plasma frequency far lower.", "The remaining notes are on the crystal's structure and ground state.", "r²SCAN leaves the 4f electron of trivalent Ce at the Fermi level, which can make an insulator a metal. A partly filled 4f shell has several states in r²SCAN, and a calculation can end in one that is up to 0.1 eV per atom above the lowest.", "r²SCAN can give a metal moments that are too large, or that the real one lacks, and can choose the wrong order."], "caution": "The crystal's structure or ground state is in some doubt; see the notes after the results.", "structure": {"cell": {"a": 4.284, "c": 8.125}, "sites": [["Ca", "1a", 0, 0, 0], ["Ce", "1b", 0, 0, 0.5], ["Pt", "2d", "1/3", "2/3", 0.2534], ["As", "2d", "1/3", "2/3", 0.7507]], "relaxed_in": "r²SCAN", "starting_structure": "a calculated one from the Alexandria database"}, "values": {"plasma_frequency_eV": 3.11, "rms_fermi_velocity_1e5_m_per_s": 3.13, "resistivity_times_mean_free_path_1e-16_ohm_m2": 24.8, "lowest_plasma_frequency_eV": 0.94, "highest_plasma_frequency_eV": 3.76, "resistivity_times_mean_free_path_along_best_axis_1e-16_ohm_m2": 18.4, "resistivity_times_mean_free_path_along_worst_axis_1e-16_ohm_m2": 81.1, "spin_polarisation_of_current_percent": -27}, "ground_state": {"method": "r²SCAN", "program": "dft", "energy_above_hull_meV_per_atom": 0, "magnetic_order": "ferromagnetic", "kind_of_order_is_decided_in_this_method": false}, "notes_on_the_results": {"notes": ["The plasma frequency is 3.76 eV in the ab plane and 0.94 along c, with a root mean square of 3.11.", "The resistivity times λ is 18.4 × 10⁻¹⁶ Ω m² in the ab plane and 81.1 along c, with a harmonic mean of 24.8.", "The mean plasma frequency is 1.89 eV for the majority spin and 2.48 eV for the minority spin, which add in squares. In these sums the two spins have 0.72 and 0.10 states per eV and atom, with root-mean-square velocities of 2.02 and 7.27 × 10⁵ m/s. With one relaxation time, the current's spin polarisation is 27%, in favour of the minority spin.", "The remaining notes are on the crystal's structure and ground state.", "The magnetic order is undecided, since the lowest states are too close to rank with confidence."]}, "run_times": {"this_property": ["r²SCAN single point with band energies, 8 runs (6 atoms, 882 k-points, spin-polarised): from 9 s (bands at 320 k-points) to 28 s (bands at 672 k-points) on 16 vCPUs, summing to 2.3 min.", "BoltzTraP2, band interpolation and Boltzmann transport, 4 runs (6 atoms, 10 bands): from 6 s (84 irreducible k-points) to 14 s (1,344 irreducible k-points) on 4 vCPUs (AMD EPYC), summing to 35 s.", "Together these used 39 vCPU-minutes."]}}